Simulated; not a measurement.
{"formula": "Zn2SnSe4", "space_group": "I-4", "property": "relaxed structure and formation energy", "method": {"name": "r²SCAN+rVV10", "program": "dft"}, "notes": ["A learned potential took the relaxation's first steps, and DFT finished it. No distortion of lower symmetry was looked for, except any that an order of spins or orbitals brings, so the crystal may be unstable against one.", "The values with spin–orbit coupling rest on a further run, with no atom moved. All the others leave it out.", "The hull is built from a list of measured and predicted phases of these elements, in the same method. Most of those were relaxed by a learned potential and then loosely by DFT, which in a few left the potential's cell as it was.", "A label such as Zn1 counts that element's sites, in the structure's order.", "The formation energy is relative to hcp Zn, grey Sn and trigonal Se.", "The gap in r²SCAN+rVV10 is typically 20 to 30% too narrow, by our tests.", "With spin–orbit coupling a gap in r²SCAN+rVV10 is usually too narrow, so it needn't be nearer the real one than the gap without."], "values": {"formation_energy_eV_per_atom": -0.636, "energy_above_hull_meV_per_atom": 27, "cohesive_energy_eV_per_atom": 3.16, "band_gap_eV": 1.25, "gap_is_direct": true, "least_direct_gap_eV": 1.25, "density_g_per_cm3": 5.35, "volume_Å3_per_atom": 25.07, "magnetic_order": "none", "formation_energy_with_spin_orbit_eV_per_atom": -0.634, "band_gap_with_spin_orbit_eV": 1.14, "least_direct_gap_with_spin_orbit_eV": 1.14, "dimensions_of_bonding": 3, "is_polar": false, "nearest_neighbours_Å": {"Zn–Se": 2.45, "Sn–Se": 2.55}, "neighbours": {"Zn1": "4 Se at 2.46 Å [ZnSe₄ tetrahedron, angles 103 to 113°]", "Zn2": "4 Se at 2.45 Å [ZnSe₄ tetrahedron, angles 106 to 117°]", "Sn": "4 Se at 2.55 Å [SnSe₄ tetrahedron]", "Se": "2 Zn at 2.45 and 2.46 Å and 1 Sn at 2.55 Å"}, "shortest_distances_of_other_pairs_Å": {"Zn–Sn": 3.95, "Zn–Zn": 3.96}, "lowest_mixture_of_other_formulas": [{"formula": "ZnSe", "space_group": "F-43m", "share_of_atoms": 0.571, "formation_energy_eV_per_atom": -0.828, "structure_is_from": "the Materials Project"}, {"formula": "SnSe2", "space_group": "P-3m1", "share_of_atoms": 0.429, "formation_energy_eV_per_atom": -0.443, "structure_is_from": "the Materials Project"}], "energy_above_that_mixture_meV_per_atom": 27}, "structure": {"cell": {"a": 5.586, "c": 11.244}, "sites": [["Zn", "2a", 0, 0, 0], ["Zn", "2c", 0, 0.5, 0.25], ["Sn", "2b", 0, 0, 0.5], ["Se", "8g", 0.2277, 0.2586, 0.8634]], "relaxed_in": "r²SCAN+rVV10", "before_relaxation": {"source": "a calculated one from the Alexandria database", "space_group": "I-4", "cell": {"a": 5.684, "c": 11.449}, "sites": [["Zn", "2a", 0, 0, 0], ["Zn", "2c", 0, 0.5, 0.25], ["Sn", "2b", 0, 0, 0.5], ["Se", "8g", 0.229, 0.2584, 0.8639]]}}, "notes_on_the_results": {"notes": ["Through its 4 Se, each Zn shares corners with 4 Zn (Zn–Se–Zn 107°) and 4 Sn. Through its 4 Se, Sn shares corners with 8 Zn.", "Another structure of this formula, one built by analogy in space group I-42m, lies 2 meV per atom below the crystal, which counts as a tie, and has nearly the same volume.", "The relaxed crystal is itself among the listed phases, one built by analogy with a form of Hg₂SnSe₄.", "No moments survive from a start with parallel spins.", "The band gap is direct, at Γ."], "on_the_method": {"known_error": "On compounds with a large volume per atom in our tests, it missed measured formation enthalpies by 0.06 eV per atom and volumes by 1.7% on average. Its competing phases and elements may have used any of our builds. Put on one zero, their energies agreed within 0.13 meV per atom in nine of ten, but about one magnetic run in fifty ended in another state."}}, "run_times": {"relaxation_and_ground_state": ["The learned potential PET-MAD, first guess at the structure, which DFT may not use (7 atoms): 21 s on 4 vCPUs (AMD EPYC).", "r²SCAN+rVV10 single point, 3 runs (7 atoms): from 5 s (32 k-points) to 11 s (4×4×4 k-mesh, spin-polarised) on 4 vCPUs (AMD EPYC), summing to 25 s.", "r²SCAN+rVV10 relaxation (7 atoms, 4×4×4 k-mesh, 5 steps): 11 s on 4 vCPUs (AMD EPYC).", "r²SCAN+rVV10 single point with band energies, 2 runs (7 atoms, 4×4×4 k-mesh): 7 s (bands at 3 k-points) and 12 s (bands at 49 k-points) on 4 vCPUs (AMD EPYC).", "r²SCAN+rVV10+SOC single point with band energies (7 atoms, 32 k-points, bands at 8 k-points): 11 s on 4 vCPUs (AMD EPYC).", "r²SCAN+rVV10+SOC single point with band energies (7 atoms, 32 k-points, with a search for the band edges over many further k-points): 12 s on 16 vCPUs (AMD EPYC).", "Together these used 9.0 vCPU-minutes."]}}